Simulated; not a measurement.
{"formula": "IrPd2Pt3", "space_group": "C2/m", "property": "Bader charges", "method": {"name": "r²SCAN, with Bader's analysis of the density", "program": "our DFT code", "known_error": "In our tests on over 100 crystals, our DFT code's and VASP's mean charges of an element differed by 0.01 e in the median, and by about 0.3 e at most, in perchlorates, where our DFT code's match a calculation with all the electrons."}, "notes": ["A Bader charge is not an oxidation state: in a salt it's usually smaller, and in an alloy it also counts how the atoms share the space.", "Our own script averages the atoms' charges, and gives any maximum of the density on a bond between two like atoms of a non-metal or metalloid to those atoms.", "Electrons between the atoms, as in an electride, count as an atom's unless the density has a maximum there.", "The values leave out spin–orbit coupling."], "values": {"mean_charges_e": {"Ir": 0.11, "Pd": 0.08, "Pt": -0.09}, "mean_basin_volumes_Å3": {"Ir": 15.1, "Pd": 13.9, "Pt": 15.5}}, "structure": {"cell": {"a": 4.786, "b": 8.291, "c": 9.167, "beta": 99.99}, "sites": [["Ir", "4g", 0, 0.3338, 0], ["Pd", "2a", 0, 0, 0], ["Pd", "2d", 0, 0.5, 0.5], ["Pd", "4h", 0, 0.1655, 0.5], ["Pt", "4i", 0.2529, 0, 0.7519], ["Pt", "8j", 0.2498, 0.3322, 0.7526]], "relaxed_in": "r²SCAN", "starting_structure": "a calculated one from the Alexandria database"}, "ground_state": {"method": "r²SCAN", "program": "our DFT code", "energy_above_hull_meV_per_atom": 51, "magnetic_order": "none"}, "run_times": {"this_property": ["Our DFT code, r²SCAN single point with Bader charges (12 atoms, 512 k-points): 73 s on 16 vCPUs (Intel Xeon)."]}}